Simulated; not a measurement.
{"material": "amorphous Zr₀.₆Tm₀.₄O₁.₈ on InP", "family": "amorphous insulators on silicon, germanium and other cubic channels", "design": {"channel": "InP", "host": "Zr", "guest": "Tm", "share": 0.4, "nitrogen": 0}, "what": "one periodic stack of amorphous Zr₀.₆Tm₀.₄O₁.₈ and InP(001), with two interfaces", "formula": "In48Tm20Zr30O102P40", "method": "A stack is periodic, with two abrupt interfaces on InP(001), and has no native oxide, interlayer, hydrogen or fixed charge. Both of the channel's faces end in In. The insulator has just enough extra anions to take the electrons of the faces' cut bonds. The insulator was melted and quenched between the faces by the learned potential PET-MAD, with every mass set to 25 u, under restraints that keep the channel whole, its back bonds free of anions, the anions apart and the film unpolarised. Then r²SCAN relaxed it for up to about eight steps at one k-point, with the channel's inner planes held, and lined up the two sides by the potentials at their atoms. The insulator's edges are medians over 6 cells of the glass alone, which PET-MAD quenched and r²SCAN relaxed. They are from PBE0 with 1/ε∞ of exact exchange, in one snapshot of PET-MAD's zero-point and 300 K vibrations. The channel's edges are HSE06's at r²SCAN's lattice, with the valence edge raised as spin–orbit coupling raises r²SCAN's. The code is our DFT code, but for the channel's lattice and spin–orbit shift and the glass's ε∞, which are VASP's.", "check_against_measurements": {"summary": "This method failed its check, against internal photoemission from one group on 12 channels and photoemission from seven groups on silicon. Between channels, a change in the insulator's conduction edge over the channel's valence edge was 0.68 eV off (root mean square), where 0.5 was allowed and predicting no change gives 0.70. A change of insulator was 0.69 eV off for electrons, against 0.64, and 0.87 for holes, against 0.92. Without silica, both were about twice as far off as predicting no change. Against internal photoemission, the conduction edges of insulators other than silica lay 0.5 eV too low on silicon, on average, and 0.5 eV too high on germanium. Barriers for holes were 0.7 eV too high on average, and Al₂O₃'s and HfO₂'s on silicon 0.9 to 2.3 eV too high. Nine of the alloy channels weren't compared, SiGe among them. The channel's gap, which the barrier for electrons subtracts, is unchecked, as are the density, the permittivity and the bonds.", "properties": {}}, "known_limit": "Where our DFT code holds a lanthanide's 4f shell in the core, it uses pslibrary's PAW files with an added f projector. That projector was set by agreement with VASP, so a repeat in VASP isn't wholly independent.", "caveats": ["The potential feels no long-range field, and it sets where the ions near the interface end up, and so the interface's dipole. Melting eight pairs again in r²SCAN moved their mean barriers by up to 0.7 eV, and the standard errors leave that out.", "A stack has a gap if r²SCAN gives it over 0.3 eV at its one k-point. The others are averaged in, and the mean is unsound if they are the majority.", "The learned potential treated Tm as Lu. DFT has Tm with its 4f shell in the core, so the edges leave out any 4f levels.", "By our own rule, a cell is partly crystallised if its cations' strongest Bragg peak is over half a perfect crystal's. Glassy ones have 0.15 to 0.4 of it, and some lie between.", "The hybrid's gaps of these glasses can miss those of real films by about 2 eV either way. Silica's is 9.9 eV against a measured 8.9 (Afanas'ev and Stesmans, 2000)."], "this_stack": {"electron_barrier_ev": 2.217, "hole_barrier_ev": 2.391, "r2scan_gap_at_one_k_point_ev": 1.436}, "mean_of_all_stacks": {"electron_barrier_ev": 2.304, "hole_barrier_ev": 2.303, "percent_with_a_gap": 100.0}, "partly_crystallised": false, "strongest_bragg_peak_of_the_cations": 0.278, "mean_atom_of_the_channel_faces": {"bonds_to_insulator_anions": 2.312, "bonds_to_insulator_cations": 0.062, "bonds_along_the_face": 0.0, "share_with_under_four_bonds": 0.0}, "largest_force_left_ev_angstrom": 0.087, "quench_ps": 14.1, "structure_from_learned_potential": {"lattice_angstrom": [[11.81, 0.0, 0.0], [0.0, 11.81, 0.0], [0.0, 0.0, 32.173]], "sites_fractional": [["In", 0.0169, 0.0186, 0.4699], ["In", 0.2748, 0.2601, 0.4557], ["In", 0.0032, 0.4943, 0.4665], ["In", 0.2235, 0.7325, 0.4522], ["In", 0.4435, 0.9681, 0.4674], ["In", 0.7646, 0.289, 0.46], ["In", 0.5235, 0.5177, 0.4439], ["In", 0.7541, 0.7362, 0.4525], ["P", 0.1314, 0.3812, 0.4157], ["P", 0.3855, 0.1188, 0.4144], ["P", 0.1135, 0.8855, 0.4149], ["P", 0.3718, 0.6304, 0.4089], ["P", 0.6347, 0.374, 0.4053], ["P", 0.8747, 0.1319, 0.4216], ["P", 0.6178, 0.8807, 0.4214], ["P", 0.8889, 0.6196, 0.4099], ["In", 0.0015, 0.2513, 0.3703], ["In", 0.2478, 0.0001, 0.3681], ["In", 0.0004, 0.7545, 0.3666], ["In", 0.2487, 0.4995, 0.3659], ["In", 0.5026, 0.2486, 0.3657], ["In", 0.7493, 0.0053, 0.3719], ["In", 0.5047, 0.759, 0.3674], ["In", 0.7596, 0.5065, 0.3645], ["P", 0.125, 0.125, 0.3212], ["P", 0.375, 0.375, 0.3212], ["P", 0.125, 0.625, 0.3212], ["P", 0.375, 0.875, 0.3212], ["P", 0.625, 0.125, 0.3212], ["P", 0.875, 0.375, 0.3212], ["P", 0.625, 0.625, 0.3212], ["P", 0.875, 0.875, 0.3212], ["In", 0.0, 0.0, 0.2753], ["In", 0.25, 0.25, 0.2753], ["In", 0.0, 0.5, 0.2753], ["In", 0.25, 0.75, 0.2753], ["In", 0.5, 0.0, 0.2753], ["In", 0.75, 0.25, 0.2753], ["In", 0.5, 0.5, 0.2753], ["In", 0.75, 0.75, 0.2753], ["P", 0.125, 0.375, 0.2294], ["P", 0.375, 0.125, 0.2294], ["P", 0.125, 0.875, 0.2294], ["P", 0.375, 0.625, 0.2294], ["P", 0.625, 0.375, 0.2294], ["P", 0.875, 0.125, 0.2294], ["P", 0.625, 0.875, 0.2294], ["P", 0.875, 0.625, 0.2294], ["In", 0.0, 0.25, 0.1835], ["In", 0.25, 0.0, 0.1835], ["In", 0.0, 0.75, 0.1835], ["In", 0.25, 0.5, 0.1835], ["In", 0.5, 0.25, 0.1835], ["In", 0.75, 0.0, 0.1835], ["In", 0.5, 0.75, 0.1835], ["In", 0.75, 0.5, 0.1835], ["P", 0.125, 0.125, 0.1377], ["P", 0.375, 0.375, 0.1377], ["P", 0.125, 0.625, 0.1377], ["P", 0.375, 0.875, 0.1377], ["P", 0.625, 0.125, 0.1377], ["P", 0.875, 0.375, 0.1377], ["P", 0.625, 0.625, 0.1377], ["P", 0.875, 0.875, 0.1377], ["In", 0.0027, 0.998, 0.0939], ["In", 0.2574, 0.2519, 0.0891], ["In", 0.0073, 0.4972, 0.0915], ["In", 0.2529, 0.7487, 0.0923], ["In", 0.5055, 0.9953, 0.0881], ["In", 0.7465, 0.2507, 0.0921], ["In", 0.5013, 0.4948, 0.0885], ["In", 0.7449, 0.7521, 0.0903], ["P", 0.1404, 0.3878, 0.0442], ["P", 0.3969, 0.1341, 0.0407], ["P", 0.131, 0.8804, 0.0479], ["P", 0.3785, 0.6328, 0.0439], ["P", 0.6251, 0.3628, 0.0407], ["P", 0.8788, 0.1241, 0.0507], ["P", 0.6237, 0.8638, 0.0377], ["P", 0.8865, 0.6385, 0.0462], ["In", 0.0084, 0.2492, 0.0076], ["In", 0.2506, 0.0171, 0.0042], ["In", 0.9971, 0.7771, 0.9988], ["In", 0.2285, 0.56, 0.9929], ["In", 0.5495, 0.2066, 0.9821], ["In", 0.7762, 0.9896, 0.0026], ["In", 0.4652, 0.7622, 0.9848], ["In", 0.7845, 0.4811, 0.0107], ["Zr", 0.2348, 0.7361, 0.826], ["Tm", 0.2335, 0.4579, 0.8086], ["O", 0.8314, 0.4477, 0.475], ["O", 0.6606, 0.237, 0.757], ["O", 0.3876, 0.0186, 0.5334], ["O", 0.227, 0.6759, 0.6506], ["O", 0.5984, 0.0947, 0.6727], ["Zr", 0.4987, 0.8339, 0.7542], ["O", 0.641, 0.896, 0.7246], ["O", 0.7428, 0.9103, 0.6268], ["O", 0.7502, 0.1672, 0.5904], ["O", 0.2253, 0.8607, 0.6991], ["Zr", 0.2389, 0.9441, 0.758], ["O", 0.7459, 0.7149, 0.8656], ["O", 0.3677, 0.5411, 0.5544], ["Tm", 0.2524, 0.5359, 0.6057], ["Tm", 0.2314, 0.8042, 0.9254], ["O", 0.2714, 0.0969, 0.7909], ["O", 0.4116, 0.9803, 0.7397], ["Zr", 0.9902, 0.7397, 0.5255], ["Zr", 0.0462, 0.9958, 0.6932], ["Tm", 0.8147, 0.4263, 0.655], ["O", 0.8268, 0.0415, 0.7818], ["O", 0.6838, 0.3297, 0.516], ["O", 0.0799, 0.6077, 0.5936], ["Zr", 0.663, 0.298, 0.5794], ["Tm", 0.0946, 0.2237, 0.5295], ["O", 0.3187, 0.7825, 0.7701], ["O", 0.1671, 0.1404, 0.5808], ["O", 0.3466, 0.596, 0.82], ["O", 0.9002, 0.5887, 0.5369], ["Tm", 0.2549, 0.3175, 0.9121], ["Zr", 0.7626, 0.5763, 0.7433], ["Tm", 0.1452, 0.2775, 0.6359], ["O", 0.3374, 0.2038, 0.8597], ["O", 0.3233, 0.1874, 0.6327], ["O", 0.9964, 0.0845, 0.639], ["O", 0.3357, 0.8874, 0.9696], ["Zr", 0.8901, 0.6944, 0.8358], ["O", 0.6551, 0.4188, 0.8723], ["Tm", 0.3806, 0.095, 0.6846], ["O", 0.3591, 0.7918, 0.8733], ["O", 0.9272, 0.811, 0.5804], ["O", 0.4207, 0.2568, 0.9386], ["O", 0.7941, 0.233, 0.6871], ["Tm", 0.8121, 0.3541, 0.9242], ["Zr", 0.6974, 0.3215, 0.8173], ["O", 0.4405, 0.7638, 0.6908], ["O", 0.1193, 0.8553, 0.5317], ["O", 0.6459, 0.605, 0.4807], ["O", 0.9391, 0.4458, 0.8874], ["O", 0.6133, 0.7201, 0.6371], ["O", 0.6683, 0.0755, 0.9638], ["Zr", 0.0278, 0.5205, 0.7517], ["Tm", 0.0506, 0.9736, 0.5846], ["O", 0.0661, 0.6438, 0.7071], ["O", 0.8592, 0.2974, 0.7914], ["Zr", 0.7805, 0.7489, 0.6061], ["Zr", 0.6145, 0.2472, 0.6938], ["O", 0.8105, 0.2483, 0.8652], ["O", 0.8846, 0.1665, 0.9401], ["O", 0.8719, 0.6312, 0.6383], ["Tm", 0.4322, 0.2094, 0.7971], ["O", 0.0584, 0.9406, 0.7532], ["O", 0.3924, 0.4429, 0.892], ["O", 0.3386, 0.657, 0.9493], ["O", 0.1012, 0.6403, 0.4873], ["O", 0.1783, 0.908, 0.8218], ["O", 0.5456, 0.7067, 0.9272], ["O", 0.1532, 0.3903, 0.5828], ["O", 0.3957, 0.7599, 0.5873], ["O", 0.2936, 0.3133, 0.7734], ["O", 0.415, 0.5337, 0.722], ["O", 0.9009, 0.3698, 0.9827], ["Zr", 0.0345, 0.6941, 0.6485], ["Tm", 0.5888, 0.9016, 0.6604], ["Zr", 0.8026, 0.8888, 0.7452], ["O", 0.4563, 0.5562, 0.6331], ["Zr", 0.3135, 0.8324, 0.6438], ["O", 0.1236, 0.6293, 0.7979], ["O", 0.6852, 0.4796, 0.7877], ["O", 0.1577, 0.9707, 0.903], ["O", 0.6626, 0.9726, 0.8854], ["Tm", 0.8117, 0.0822, 0.6424], ["O", 0.5387, 0.6281, 0.8537], ["O", 0.1158, 0.1206, 0.9782], ["O", 0.5478, 0.8596, 0.809], ["O", 0.4863, 0.2576, 0.5691], ["O", 0.3513, 0.8252, 0.4837], ["O", 0.8977, 0.5764, 0.7901], ["O", 0.6863, 0.6709, 0.5628], ["Zr", 0.5352, 0.6139, 0.685], ["Zr", 0.7407, 0.5116, 0.5252], ["O", 0.7971, 0.4279, 0.583], ["O", 0.5853, 0.199, 0.844], ["O", 0.1071, 0.6796, 0.9609], ["O", 0.8839, 0.8324, 0.802], ["O", 0.002, 0.1587, 0.7299], ["O", 0.0714, 0.1447, 0.8165], ["O", 0.0725, 0.3714, 0.7851], ["Tm", 0.6672, 0.5866, 0.9], ["O", 0.1729, 0.452, 0.9459], ["Tm", 0.9912, 0.304, 0.8447], ["O", 0.22, 0.9182, 0.6038], ["O", 0.99, 0.0687, 0.5313], ["O", 0.1449, 0.1468, 0.4741], ["Zr", 0.0098, 0.0537, 0.9298], ["O", 0.646, 0.2578, 0.926], ["O", 0.1712, 0.2927, 0.7038], ["O", 0.8911, 0.4769, 0.7165], ["O", 0.8656, 0.9919, 0.7017], ["O", 0.9783, 0.3751, 0.6314], ["O", 0.1505, 0.4149, 0.865], ["O", 0.4902, 0.3717, 0.8144], ["O", 0.2056, 0.0761, 0.7123], ["O", 0.9979, 0.6876, 0.8806], ["O", 0.4268, 0.9613, 0.6432], ["Tm", 0.5827, 0.8234, 0.8702], ["Zr", 0.0769, 0.5424, 0.9036], ["Zr", 0.3166, 0.3872, 0.7101], ["Zr", 0.2054, 0.0864, 0.8547], ["O", 0.9286, 0.9251, 0.969], ["Zr", 0.9902, 0.4615, 0.5761], ["Zr", 0.4287, 0.3939, 0.534], ["O", 0.5756, 0.4785, 0.5558], ["O", 0.9112, 0.0226, 0.8784], ["O", 0.2711, 0.4172, 0.6526], ["O", 0.587, 0.6663, 0.7484], ["Zr", 0.8413, 0.1829, 0.747], ["Tm", 0.2528, 0.6689, 0.7185], ["O", 0.1146, 0.1932, 0.893], ["Zr", 0.1494, 0.2098, 0.758], ["Zr", 0.7421, 0.107, 0.9015], ["O", 0.4439, 0.2559, 0.7134], ["O", 0.0101, 0.3815, 0.5206], ["Zr", 0.3402, 0.1509, 0.5719], ["O", 0.0271, 0.8593, 0.6535], ["O", 0.7411, 0.5099, 0.95], ["O", 0.2932, 0.2685, 0.5262], ["Zr", 0.5177, 0.6318, 0.5839], ["O", 0.6417, 0.3416, 0.6421], ["O", 0.421, 0.3939, 0.4737], ["O", 0.818, 0.731, 0.7274], ["Tm", 0.297, 0.8635, 0.5448], ["Zr", 0.5142, 0.3103, 0.8863], ["O", 0.679, 0.5198, 0.6916], ["Tm", 0.9708, 0.9852, 0.8166], ["O", 0.8846, 0.8119, 0.4877], ["Zr", 0.3947, 0.6171, 0.8897], ["Tm", 0.5145, 0.5455, 0.7956], ["O", 0.2073, 0.5021, 0.7408], ["O", 0.2115, 0.6431, 0.8818]]}, "structure_after_r2scan": {"lattice_angstrom": [[11.81, 0.0, 0.0], [0.0, 11.81, 0.0], [0.0, 0.0, 32.173]], "sites_fractional": [["In", 0.0211, 0.0341, 0.4671], ["In", 0.2804, 0.2654, 0.4539], ["In", 0.9954, 0.4903, 0.4669], ["In", 0.2144, 0.7319, 0.4531], ["In", 0.4377, 0.9633, 0.4694], ["In", 0.7474, 0.2897, 0.4608], ["In", 0.5139, 0.5167, 0.4444], ["In", 0.741, 0.7291, 0.4539], ["P", 0.1286, 0.3821, 0.4157], ["P", 0.3858, 0.1147, 0.4147], ["P", 0.1092, 0.8872, 0.4152], ["P", 0.3646, 0.6312, 0.4095], ["P", 0.6272, 0.3765, 0.4046], ["P", 0.8677, 0.136, 0.4218], ["P", 0.6116, 0.8785, 0.4223], ["P", 0.8819, 0.617, 0.4115], ["In", 0.0001, 0.2515, 0.3706], ["In", 0.2468, 0.9986, 0.3684], ["In", 0.9965, 0.7513, 0.3675], ["In", 0.2465, 0.4978, 0.3657], ["In", 0.4996, 0.2451, 0.3656], ["In", 0.7474, 0.0028, 0.3724], ["In", 0.5014, 0.7566, 0.3679], ["In", 0.7575, 0.5044, 0.3643], ["P", 0.125, 0.125, 0.3212], ["P", 0.375, 0.375, 0.3212], ["P", 0.125, 0.625, 0.3212], ["P", 0.375, 0.875, 0.3212], ["P", 0.625, 0.125, 0.3212], ["P", 0.875, 0.375, 0.3212], ["P", 0.625, 0.625, 0.3212], ["P", 0.875, 0.875, 0.3212], ["In", 0.0, 0.0, 0.2753], ["In", 0.25, 0.25, 0.2753], ["In", 0.0, 0.5, 0.2753], ["In", 0.25, 0.75, 0.2753], ["In", 0.5, 0.0, 0.2753], ["In", 0.75, 0.25, 0.2753], ["In", 0.5, 0.5, 0.2753], ["In", 0.75, 0.75, 0.2753], ["P", 0.125, 0.375, 0.2294], ["P", 0.375, 0.125, 0.2294], ["P", 0.125, 0.875, 0.2294], ["P", 0.375, 0.625, 0.2294], ["P", 0.625, 0.375, 0.2294], ["P", 0.875, 0.125, 0.2294], ["P", 0.625, 0.875, 0.2294], ["P", 0.875, 0.625, 0.2294], ["In", 0.0, 0.25, 0.1835], ["In", 0.25, 0.0, 0.1835], ["In", 0.0, 0.75, 0.1835], ["In", 0.25, 0.5, 0.1835], ["In", 0.5, 0.25, 0.1835], ["In", 0.75, 0.0, 0.1835], ["In", 0.5, 0.75, 0.1835], ["In", 0.75, 0.5, 0.1835], ["P", 0.125, 0.125, 0.1377], ["P", 0.375, 0.375, 0.1377], ["P", 0.125, 0.625, 0.1377], ["P", 0.375, 0.875, 0.1377], ["P", 0.625, 0.125, 0.1377], ["P", 0.875, 0.375, 0.1377], ["P", 0.625, 0.625, 0.1377], ["P", 0.875, 0.875, 0.1377], ["In", 0.0033, 0.9973, 0.0941], ["In", 0.2583, 0.2494, 0.0897], ["In", 0.0061, 0.4966, 0.0921], ["In", 0.2544, 0.7475, 0.0921], ["In", 0.5065, 0.9925, 0.0881], ["In", 0.7468, 0.2497, 0.092], ["In", 0.5029, 0.4925, 0.089], ["In", 0.7443, 0.751, 0.0908], ["P", 0.1385, 0.3838, 0.0457], ["P", 0.3952, 0.1293, 0.0405], ["P", 0.1294, 0.8776, 0.0478], ["P", 0.3772, 0.626, 0.0445], ["P", 0.6198, 0.3558, 0.0407], ["P", 0.8793, 0.1223, 0.0508], ["P", 0.6202, 0.8569, 0.0379], ["P", 0.8811, 0.6322, 0.0466], ["In", 0.0075, 0.2481, 0.0077], ["In", 0.2503, 0.0105, 0.0034], ["In", 0.9934, 0.7692, 0.001], ["In", 0.2224, 0.55, 0.9952], ["In", 0.5435, 0.1961, 0.9813], ["In", 0.7755, 0.9825, 0.0056], ["In", 0.4596, 0.7492, 0.9843], ["In", 0.7776, 0.4756, 0.0108], ["Zr", 0.2174, 0.7163, 0.8281], ["Tm", 0.2527, 0.4111, 0.8178], ["O", 0.8235, 0.4393, 0.48], ["O", 0.651, 0.2152, 0.7581], ["O", 0.385, 0.0071, 0.5364], ["O", 0.2226, 0.6576, 0.654], ["O", 0.5804, 0.0801, 0.6748], ["Zr", 0.491, 0.8192, 0.7565], ["O", 0.6348, 0.8775, 0.7268], ["O", 0.7331, 0.8968, 0.629], ["O", 0.7541, 0.151, 0.591], ["O", 0.2131, 0.8509, 0.7002], ["Zr", 0.2308, 0.9274, 0.761], ["O", 0.7406, 0.692, 0.8633], ["O", 0.3774, 0.5164, 0.5559], ["Tm", 0.2561, 0.5207, 0.6068], ["Tm", 0.2198, 0.7887, 0.928], ["O", 0.2688, 0.0732, 0.7947], ["O", 0.4054, 0.966, 0.7415], ["Zr", 0.9818, 0.7356, 0.5259], ["Zr", 0.0435, 0.97, 0.694], ["Tm", 0.8146, 0.4204, 0.657], ["O", 0.8206, 0.0178, 0.784], ["O", 0.652, 0.327, 0.5159], ["O", 0.0806, 0.5932, 0.5963], ["Zr", 0.6684, 0.2842, 0.5816], ["Tm", 0.1083, 0.2296, 0.5308], ["O", 0.3067, 0.7658, 0.7722], ["O", 0.1687, 0.1297, 0.5814], ["O", 0.3274, 0.5784, 0.8214], ["O", 0.8956, 0.5843, 0.5404], ["Tm", 0.237, 0.2944, 0.9184], ["Zr", 0.7575, 0.5505, 0.747], ["Tm", 0.1405, 0.2671, 0.6382], ["O", 0.3198, 0.1957, 0.8622], ["O", 0.3201, 0.1789, 0.6355], ["O", 0.9934, 0.0582, 0.6397], ["O", 0.3305, 0.8749, 0.9701], ["Zr", 0.8932, 0.67, 0.8366], ["O", 0.632, 0.3998, 0.8696], ["Tm", 0.3764, 0.0793, 0.6859], ["O", 0.3385, 0.773, 0.8747], ["O", 0.9189, 0.8108, 0.5803], ["O", 0.409, 0.2419, 0.9392], ["O", 0.7848, 0.2064, 0.6889], ["Tm", 0.8019, 0.3363, 0.9267], ["Zr", 0.6926, 0.2989, 0.8185], ["O", 0.4312, 0.7493, 0.6933], ["O", 0.1143, 0.8493, 0.531], ["O", 0.6359, 0.5972, 0.4836], ["O", 0.9255, 0.4263, 0.8888], ["O", 0.609, 0.704, 0.6403], ["O", 0.6687, 0.0648, 0.9653], ["Zr", 0.0269, 0.5006, 0.7596], ["Tm", 0.0502, 0.9733, 0.5806], ["O", 0.0688, 0.6139, 0.7118], ["O", 0.8525, 0.2724, 0.7925], ["Zr", 0.7814, 0.7404, 0.6081], ["Zr", 0.6089, 0.2325, 0.6948], ["O", 0.7981, 0.2302, 0.8669], ["O", 0.8813, 0.1586, 0.9426], ["O", 0.8676, 0.61, 0.6386], ["Tm", 0.4284, 0.1882, 0.7908], ["O", 0.0531, 0.9282, 0.7554], ["O", 0.3719, 0.4263, 0.8919], ["O", 0.3312, 0.6426, 0.9502], ["O", 0.0925, 0.6378, 0.4872], ["O", 0.1632, 0.8902, 0.8244], ["O", 0.539, 0.6928, 0.9267], ["O", 0.1503, 0.3748, 0.5836], ["O", 0.3822, 0.7383, 0.5894], ["O", 0.2797, 0.2795, 0.771], ["O", 0.4065, 0.5178, 0.7233], ["O", 0.8978, 0.3673, 0.983], ["Zr", 0.0322, 0.6648, 0.6542], ["Tm", 0.5789, 0.8861, 0.6628], ["Zr", 0.7972, 0.867, 0.7475], ["O", 0.4491, 0.5433, 0.6364], ["Zr", 0.3015, 0.8158, 0.646], ["O", 0.0835, 0.6308, 0.8032], ["O", 0.6647, 0.4501, 0.787], ["O", 0.152, 0.959, 0.9061], ["O", 0.6605, 0.9579, 0.8857], ["Tm", 0.8106, 0.0632, 0.6441], ["O", 0.5244, 0.6129, 0.854], ["O", 0.1216, 0.1258, 0.9763], ["O", 0.5349, 0.8477, 0.8115], ["O", 0.4934, 0.2422, 0.5732], ["O", 0.3446, 0.8205, 0.4843], ["O", 0.8813, 0.5407, 0.7955], ["O", 0.6826, 0.6674, 0.565], ["Zr", 0.5309, 0.5999, 0.6878], ["Zr", 0.7354, 0.5094, 0.529], ["O", 0.8005, 0.411, 0.5819], ["O", 0.5637, 0.1912, 0.8391], ["O", 0.102, 0.6684, 0.9646], ["O", 0.8807, 0.8109, 0.8039], ["O", 0.9904, 0.1386, 0.7287], ["O", 0.0641, 0.1243, 0.817], ["O", 0.0693, 0.3496, 0.79], ["Tm", 0.6571, 0.5653, 0.8982], ["O", 0.161, 0.4368, 0.95], ["Tm", 0.9843, 0.2835, 0.8472], ["O", 0.2083, 0.8998, 0.6056], ["O", 0.9962, 0.075, 0.529], ["O", 0.1513, 0.1556, 0.4733], ["Zr", 0.0071, 0.045, 0.9321], ["O", 0.6308, 0.2386, 0.924], ["O", 0.1524, 0.2866, 0.7062], ["O", 0.8882, 0.4609, 0.7197], ["O", 0.8602, 0.9676, 0.7032], ["O", 0.9764, 0.3668, 0.633], ["O", 0.1384, 0.3933, 0.8695], ["O", 0.4402, 0.3615, 0.8134], ["O", 0.2001, 0.0633, 0.7145], ["O", 0.9813, 0.6658, 0.8871], ["O", 0.4164, 0.9439, 0.6438], ["Tm", 0.586, 0.8047, 0.8707], ["Zr", 0.0652, 0.5214, 0.9066], ["Zr", 0.3036, 0.3716, 0.7145], ["Zr", 0.1987, 0.0704, 0.8561], ["O", 0.9276, 0.9191, 0.9715], ["Zr", 0.9884, 0.454, 0.5772], ["Zr", 0.4506, 0.3754, 0.5336], ["O", 0.5838, 0.4697, 0.5641], ["O", 0.9064, 0.0093, 0.8817], ["O", 0.2603, 0.4069, 0.6565], ["O", 0.5756, 0.6513, 0.7513], ["Zr", 0.8324, 0.1574, 0.7484], ["Tm", 0.2536, 0.6465, 0.7214], ["O", 0.0994, 0.176, 0.8931], ["Zr", 0.134, 0.1885, 0.7582], ["Zr", 0.7402, 0.089, 0.9048], ["O", 0.4382, 0.2419, 0.7164], ["O", 0.0141, 0.3833, 0.5205], ["Zr", 0.3442, 0.142, 0.5748], ["O", 0.0105, 0.8248, 0.6609], ["O", 0.7223, 0.489, 0.9503], ["O", 0.3059, 0.2596, 0.5293], ["Zr", 0.5149, 0.619, 0.5875], ["O", 0.6471, 0.326, 0.6431], ["O", 0.4169, 0.387, 0.4734], ["O", 0.8095, 0.7063, 0.7321], ["Tm", 0.2924, 0.8506, 0.5468], ["Zr", 0.4915, 0.293, 0.8846], ["O", 0.6723, 0.5015, 0.6944], ["Tm", 0.9659, 0.963, 0.8198], ["O", 0.8703, 0.799, 0.4896], ["Zr", 0.3812, 0.603, 0.8906], ["Tm", 0.4995, 0.5287, 0.7961], ["O", 0.2092, 0.4868, 0.7522], ["O", 0.1958, 0.624, 0.8841]]}, "definitions": "The barrier for holes is the channel's valence edge less the insulator's, and that for electrons is the insulator's conduction edge less the channel's. By our own rule, the glass's valence edge passes over one filled level for every 20 anions, which in oxides usually puts it 0.2 to 0.7 eV under the highest, and with nitrogen can put it further. Its conduction edge passes over up to as many empty levels that are spread over fewer than ten atoms.", "run_times": ["r²SCAN and HSE06 on the channel's crystal in our DFT code (8 atoms): 28 s on 16 vCPUs (AMD EPYC).", "melt, quench and vibrations of the glass with PET-MAD, 6 runs (98 atoms): 2,028 to 2,115 s each on 4 vCPUs (AMD EPYC).", "r²SCAN relaxation of the glass in our DFT code, 6 runs (98 atoms): 185 to 569 s each on 16 vCPUs (AMD EPYC, Intel Xeon).", "levels of the glass in our DFT code, once with HSE06 and twice with dielectric-dependent PBE0, 6 runs (98 atoms): 231 to 616 s each on 16 vCPUs (AMD EPYC, Intel Xeon).", "melt and quench of the insulator on the channel with PET-MAD, 10 runs (240 atoms): 1,136 to 1,668 s each on 16 vCPUs (AMD EPYC).", "r²SCAN relaxation of the stack in our DFT code, 10 runs (240 atoms): 244 to 1,246 s each on 16 vCPUs (AMD EPYC, Intel Xeon)."]}